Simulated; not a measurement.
{"subject": "A step of wet etching: the Ge–Sn bond of Ge(OH)₃–SnH₃, attacked in water by HF, with 3 further water molecules", "context": "The cluster is a free molecule that stands for one site of GeSn, with no lattice to hold it. The etchant is met in dilute HF. Clusters and etchants are crossed systematically, so this needn't be a workable etch, and one step's rate isn't a film's etch rate.", "cluster_smiles": "[OH][Ge:1]([OH])([OH])[SnH3:2]", "etchant_smiles": "[FH:3]", "numbered_atoms": "1 is the centre, 2 leaves it, and 3 or an atom like it attacks. Protons on N, O, S and halogens are free to move, so the names are of the starting forms.", "total_charge": 0, "method": {"search": "A learned potential (OrbMol-v2), with a correction for the solvent that we fitted to DFT, searched at random for the complexes, intermediates and saddles, with protons passing directly or by way of the other molecules. It kept only paths on which the named etchant breaks the named bond, though a water may bind the centre too, and which leave the cluster's other bonds whole. So an attack by another of the molecules, on another bond or on a capping group may be faster. Most of that search ran on a quicker network that we taught to copy the potential, which then refined the lowest. All structures are closed shells, so no path by way of radicals, or of the solid's own electrons and holes, was searched.", "structures_and_vibrations": "B3LYP-D4 in PySCF, in a C-PCM continuum of water with SMD's radii (but at least 2 Å for metals), then converged the lowest candidates, followed each saddle downhill to both its ends by relaxations in short steps, and gave the vibrations, by differences of its forces. Its basis is def2-SVP on H to F, and def2-TZVP on heavier atoms without the main groups' f functions, with diffuse functions on N, chalcogens and halogens. Every structure, vibration and energy here is from DFT or beyond. ", "energies": "Final energies are single points by PySCF, in the def2-TZVPD basis with density fitting, in SMD's continuum of water at 25 °C, with SMD18's radii for Br and I and at least 2 Å for each metal. Elements past Kr have def2's scalar-relativistic core potentials, and there is no other relativity, no spin–orbit coupling and no counterpoise correction. The second continuum is C-PCM, with 1.2 times the van der Waals radii (1.32 Å for H, and at least 2.4 Å for metals) and no surface tensions. The values in a vacuum are on the same structures. There most ions with two or more negative charges don't bind their last electrons, which only the basis holds in. CCSD(T) is a composite estimate of its basis limit in a vacuum, with ωB97M-V's solvation energy added: Hartree–Fock in quadruple zeta, MP2's correlation extrapolated from triple and quadruple zeta (both by PySCF), and Psi4's DLPNO-CCSD(T) less its local MP2 in triple zeta, with its normal cut-offs, but for a tight one on pairs and looser ones on triples. The bases are jun-cc-pV(n+d)Z for H, B to F and Al to Cl, cc-pwCVnZ for the d block, and aug-cc-pwCVnZ less its highest diffuse shell for the heavier p block, with core potentials from Cu on. The d block's outer cores and the heavier p block's d shells are correlated, and other cores are frozen. On 14 small reactions of ours, the local approximation was 0.014 eV (0.6% of their mean size) from canonical CCSD(T) on average, and at most 0.04 eV (3%), and bound every complex a little too weakly.", "charges_and_bond_orders": "Charges, Wiberg's bond orders (both in intrinsic atomic orbitals) and frontier levels are ωB97M-V's in SMD. Atoms are numbered by their lines in that point's own structure, and angles are in degrees.", "free_energies": "A free energy adds to each method's energy the zero-point and thermal terms of a rigid rotor and harmonic oscillator, with Grimme's free-rotor entropy for soft modes, at 1 mol/L. Each state is the lowest arrangement that was found for it, with no symmetry number or entropy of conformers, so values are for one bond. Changes of conformer and of hydrogen bonds, the moves of protons away from an intermediate's centre or within the reactants' and products' complexes, and a metal's uptake of water are all taken to be fast.", "barriers_and_rates": "The barrier is the largest rise in free energy along the path, from the separate reactants, their complex, or any intermediate that is reached before that rise's top. B3LYP-D4, with estimated thermal terms, judges which minima off the path are so reached. But where such a minimum seemed deep enough to raise the barrier, and its way in lay within about 30 kJ/mol of that top, ωB97M-V at 25 °C settles it for all methods. Every method's barrier is along the path that is lowest by ωB97M-V, which needn't be its own lowest. Rates are Eyring's, with no tunnelling or recrossing. The continuum is that of pure water at 25 °C at every temperature, which is a rough stand-in for a hot or concentrated bath, and its own entropy is counted in the energy. Bringing molecules together costs a gas's entropy here, so a barrier from the separate reactants probably grows too fast with temperature, by roughly 15 kJ/mol in 100 K, and these rates give no reliable activation energy."}, "known_errors": "These calculations missed their check against measurements, in every method. On 31 measured rates of molecules in water, ωB97M-V's barriers are 13 kJ/mol (17%) off on average, which is over a hundredfold in rate. It orders 49 of 53 clearly different pairs of molecules' rates rightly, but its differences are about as far off as the measured ones are large. Against 19 etch rates of Si, Ge and their compounds, each taken as one site's barrier, it's 27 kJ/mol (30%) off, and orders only 16 of 21 clear pairs rightly, so it doesn't predict selectivities. Its 22 activation energies are 30 kJ/mol (51%) too low on average. No molecule tested an oxidation, fluoride's attack on Si, or any bond of Si or Ge but Si–O, and nothing tested HfO₂, ZrO₂, a low-k film or any III–V compound but AlN. In our own tests, three new searches in place of the one, with an earlier and less thorough way of following them up, moved 102 barriers by 4 kJ/mol (6%) on average, 13 of them by over 10, and by at most 26. Converging and vibrating the structures again in a triple-zeta basis on every atom moved 21 smaller cases' barriers by 1.2 kJ/mol (1.4%) on average, and by at most 4. The forces leave out the grid's response. Adding it, on a finer grid, moved 34 structures' free energies by 0.3 kJ/mol on average (0.4% of a typical barrier), and by at most 3.", "separate_reactants": {"about": "The zero of every level is the cluster alone at 1 mol/L, and the etchant together with its waters at 1 mol/L, each in the continuum.", "cluster": {"centre": "Ge2", "centre's_charge": 1.27, "centre's_neighbours": [{"atoms": "Ge2–Sn5", "group": "SnH₃, which leaves", "length_ang": 2.63, "bond_order": 0.86, "charge": 0.58}, {"atoms": "Ge2–O1", "group": "OH", "length_ang": 1.817, "bond_order": 0.73, "charge": -0.89, "hydrogen_bonds_accepted": 0, "angle_from_the_leaving_atom": 115}, {"atoms": "Ge2–O3", "group": "OH", "length_ang": 1.804, "bond_order": 0.75, "charge": -0.89, "hydrogen_bonds_accepted": 0, "angle_from_the_leaving_atom": 118}, {"atoms": "Ge2–O4", "group": "OH", "length_ang": 1.81, "bond_order": 0.74, "charge": -0.89, "hydrogen_bonds_accepted": 0, "angle_from_the_leaving_atom": 117}], "highest_filled_eV": -9.668, "lowest_empty_eV": 0.619}, "etchant_with_its_waters": {"molecules": "HF + 3 H₂O", "highest_filled_eV": -11.694}}, "mechanism": "associative: the centre takes a new group, and the bond breaks afterwards", "lowest_path_found": [{"point": "the reactants' complex", "molecules": "GeSnH₆O₃ + HF + 3 H₂O", "free_energy_at_25_C_kJ_per_mol": {"ωB97M-V": 21.0, "PBE0-D3(BJ)": 17.1, "r²SCAN-D4": 15.5, "LC-ωPBE-D3(BJ)": 21.2, "ωB97M-V in C-PCM": 23.8}, "energy_without_thermal_terms_by_ωB97M-V_kJ_per_mol": -37.8, "centre": "Ge2", "centre's_charge": 1.25, "centre's_neighbours": [{"atoms": "Ge2–Sn5", "group": "SnH₃, which leaves", "length_ang": 2.628, "bond_order": 0.87, "charge": 0.6}, {"atoms": "Ge2–O1", "group": "OH", "length_ang": 1.826, "bond_order": 0.71, "charge": -0.85, "hydrogen_bonds_accepted": 1, "angle_from_the_leaving_atom": 109}, {"atoms": "Ge2–O3", "group": "OH", "length_ang": 1.808, "bond_order": 0.75, "charge": -0.85, "hydrogen_bonds_accepted": 1, "angle_from_the_leaving_atom": 117}, {"atoms": "Ge2–O4", "group": "OH", "length_ang": 1.806, "bond_order": 0.76, "charge": -0.88, "hydrogen_bonds_accepted": 0, "angle_from_the_leaving_atom": 120}]}, {"point": "saddle 1", "what": "Between the two ends of its descents, Ge2–F6 forms.", "unstable_mode_per_cm": "50i", "that_mode_mostly_changes": ["Ge2–F6"], "free_energy_at_25_C_kJ_per_mol": {"ωB97M-V": 59.5, "PBE0-D3(BJ)": 58.0, "r²SCAN-D4": 48.0, "LC-ωPBE-D3(BJ)": 61.0, "ωB97M-V in C-PCM": 57.2}, "energy_without_thermal_terms_by_ωB97M-V_kJ_per_mol": -8.8, "centre": "Ge2", "centre's_charge": 1.25, "centre's_neighbours": [{"atoms": "Ge2–Sn5", "group": "SnH₃, which leaves", "length_ang": 2.61, "bond_order": 0.87, "charge": 0.6}, {"atoms": "Ge2–O1", "group": "OH", "length_ang": 1.824, "bond_order": 0.71, "charge": -0.9, "hydrogen_bonds_accepted": 0, "angle_from_the_leaving_atom": 117}, {"atoms": "Ge2–O3", "group": "OH", "length_ang": 1.825, "bond_order": 0.7, "charge": -0.84, "hydrogen_bonds_accepted": 1, "angle_from_the_leaving_atom": 118}, {"atoms": "Ge2–O4", "group": "OH", "length_ang": 1.836, "bond_order": 0.69, "charge": -0.82, "hydrogen_bonds_accepted": 1, "angle_from_the_leaving_atom": 117}, {"atoms": "Ge2–F6", "group": "F", "length_ang": 2.512, "bond_order": 0.13, "charge": -0.72, "hydrogen_bonds_accepted": 1, "angle_from_the_leaving_atom": 75}]}, {"point": "intermediate 1", "what": "an adduct", "molecules": "GeSnH₆O₃F⁻ + H₃O⁺ + 2 H₂O", "free_energy_at_25_C_kJ_per_mol": {"ωB97M-V": 50.7, "PBE0-D3(BJ)": 48.8, "r²SCAN-D4": 37.6, "LC-ωPBE-D3(BJ)": 53.7, "ωB97M-V in C-PCM": 41.5}, "energy_without_thermal_terms_by_ωB97M-V_kJ_per_mol": -17.8, "centre": "Ge2", "centre's_charge": 1.28, "centre's_neighbours": [{"atoms": "Ge2–Sn5", "group": "SnH₃, which leaves", "length_ang": 2.62, "bond_order": 0.88, "charge": 0.55}, {"atoms": "Ge2–O1", "group": "OH", "length_ang": 1.908, "bond_order": 0.57, "charge": -0.88, "hydrogen_bonds_accepted": 1, "angle_from_the_leaving_atom": 100}, {"atoms": "Ge2–O3", "group": "OH", "length_ang": 1.841, "bond_order": 0.68, "charge": -0.85, "hydrogen_bonds_accepted": 1, "angle_from_the_leaving_atom": 123}, {"atoms": "Ge2–O4", "group": "OH", "length_ang": 1.851, "bond_order": 0.65, "charge": -0.82, "hydrogen_bonds_accepted": 1, "angle_from_the_leaving_atom": 124}, {"atoms": "Ge2–F6", "group": "F", "length_ang": 1.972, "bond_order": 0.39, "charge": -0.69, "hydrogen_bonds_accepted": 0, "angle_from_the_leaving_atom": 88}]}, {"point": "saddle 2", "what": "Between the two ends of its descents, Ge2–Sn5 breaks.", "unstable_mode_per_cm": "21i", "that_mode_mostly_changes": ["Ge2–Sn5"], "free_energy_at_25_C_kJ_per_mol": {"ωB97M-V": 131.0, "PBE0-D3(BJ)": 123.8, "r²SCAN-D4": 117.5, "LC-ωPBE-D3(BJ)": 144.6, "ωB97M-V in C-PCM": 126.5}, "energy_without_thermal_terms_by_ωB97M-V_kJ_per_mol": 71.0, "centre": "Ge2", "centre's_charge": 1.84, "centre's_neighbours": [{"atoms": "Ge2–Sn5", "group": "SnH₃, which leaves", "length_ang": 3.738, "bond_order": 0.08, "charge": -0.17}, {"atoms": "Ge2–O1", "group": "OH", "length_ang": 1.779, "bond_order": 0.73, "charge": -0.81, "hydrogen_bonds_accepted": 1, "angle_from_the_leaving_atom": 79}, {"atoms": "Ge2–O3", "group": "OH", "length_ang": 1.769, "bond_order": 0.78, "charge": -0.82, "hydrogen_bonds_accepted": 1, "angle_from_the_leaving_atom": 70}, {"atoms": "Ge2–O4", "group": "OH", "length_ang": 1.762, "bond_order": 0.81, "charge": -0.84, "hydrogen_bonds_accepted": 0, "angle_from_the_leaving_atom": 82}, {"atoms": "Ge2–F6", "group": "F", "length_ang": 1.759, "bond_order": 0.63, "charge": -0.57, "hydrogen_bonds_accepted": 0, "angle_from_the_leaving_atom": 172}]}, {"point": "intermediate 2", "what": "an intermediate with the bond broken and a new group on the centre", "molecules": "GeH₃O₃F + SnH₃⁻ + H₃O⁺ + 2 H₂O", "free_energy_at_25_C_kJ_per_mol": {"ωB97M-V": 126.8, "PBE0-D3(BJ)": 116.3, "r²SCAN-D4": 110.0, "LC-ωPBE-D3(BJ)": 139.8, "ωB97M-V in C-PCM": 127.2}, "energy_without_thermal_terms_by_ωB97M-V_kJ_per_mol": 64.1, "centre": "Ge2", "centre's_charge": 1.87, "centre's_neighbours": [{"atoms": "Ge2–Sn5", "group": "SnH₃, which leaves", "length_ang": 4.309, "bond_order": 0, "charge": -0.13}, {"atoms": "Ge2–O1", "group": "OH", "length_ang": 1.773, "bond_order": 0.76, "charge": -0.81, "hydrogen_bonds_accepted": 1, "angle_from_the_leaving_atom": 89}, {"atoms": "Ge2–O3", "group": "OH", "length_ang": 1.752, "bond_order": 0.84, "charge": -0.85, "hydrogen_bonds_accepted": 0, "angle_from_the_leaving_atom": 52}, {"atoms": "Ge2–O4", "group": "OH", "length_ang": 1.766, "bond_order": 0.78, "charge": -0.83, "hydrogen_bonds_accepted": 1, "angle_from_the_leaving_atom": 85}, {"atoms": "Ge2–F6", "group": "F", "length_ang": 1.757, "bond_order": 0.64, "charge": -0.57, "hydrogen_bonds_accepted": 0, "angle_from_the_leaving_atom": 155}]}, {"point": "saddle 3", "what": "Between the two ends of its descents, H19 moves from O8 to Sn5.", "unstable_mode_per_cm": "1308i", "that_mode_mostly_changes": ["O8–H19", "Sn5–H19"], "free_energy_at_25_C_kJ_per_mol": {"ωB97M-V": 135.0, "PBE0-D3(BJ)": 127.4, "r²SCAN-D4": 116.3, "LC-ωPBE-D3(BJ)": 141.7, "ωB97M-V in C-PCM": 132.6}, "energy_without_thermal_terms_by_ωB97M-V_kJ_per_mol": 86.2, "centre": "Ge2", "centre's_charge": 1.85, "centre's_neighbours": [{"atoms": "Ge2–Sn5", "group": "SnH₄, which leaves", "length_ang": 4.392, "bond_order": 0, "charge": 0.15}, {"atoms": "Ge2–O1", "group": "OH", "length_ang": 1.765, "bond_order": 0.78, "charge": -0.85, "hydrogen_bonds_accepted": 1, "angle_from_the_leaving_atom": 67}, {"atoms": "Ge2–O3", "group": "OH", "length_ang": 1.764, "bond_order": 0.8, "charge": -0.86, "hydrogen_bonds_accepted": 0, "angle_from_the_leaving_atom": 61}, {"atoms": "Ge2–O4", "group": "OH", "length_ang": 1.753, "bond_order": 0.83, "charge": -0.88, "hydrogen_bonds_accepted": 0, "angle_from_the_leaving_atom": 104}, {"atoms": "Ge2–F6", "group": "F", "length_ang": 1.76, "bond_order": 0.62, "charge": -0.58, "hydrogen_bonds_accepted": 0, "angle_from_the_leaving_atom": 153}], "other_changing_bonds": [{"atoms": "Sn5–H19", "length_ang": 1.979, "bond_order": 0.58}, {"atoms": "O8–H19", "length_ang": 1.267, "bond_order": 0.36}]}, {"point": "the products' complex", "molecules": "GeH₃O₃F + SnH₄ + 3 H₂O", "free_energy_at_25_C_kJ_per_mol": {"ωB97M-V": 32.7, "PBE0-D3(BJ)": 42.2, "r²SCAN-D4": 33.2, "LC-ωPBE-D3(BJ)": 34.2, "ωB97M-V in C-PCM": 30.0}, "energy_without_thermal_terms_by_ωB97M-V_kJ_per_mol": -21.0, "centre": "Ge2", "centre's_charge": 1.84, "centre's_neighbours": [{"atoms": "Ge2–Sn5", "group": "SnH₄, which leaves", "length_ang": 4.561, "bond_order": 0, "charge": 0.65}, {"atoms": "Ge2–O1", "group": "OH", "length_ang": 1.755, "bond_order": 0.82, "charge": -0.88, "hydrogen_bonds_accepted": 0}, {"atoms": "Ge2–O3", "group": "OH", "length_ang": 1.754, "bond_order": 0.82, "charge": -0.88, "hydrogen_bonds_accepted": 0}, {"atoms": "Ge2–O4", "group": "OH", "length_ang": 1.778, "bond_order": 0.75, "charge": -0.83, "hydrogen_bonds_accepted": 1}, {"atoms": "Ge2–F6", "group": "F", "length_ang": 1.757, "bond_order": 0.63, "charge": -0.57, "hydrogen_bonds_accepted": 0}]}], "barrier": {"at_25_C_kJ_per_mol": {"ωB97M-V": 135.0, "PBE0-D3(BJ)": 127.4, "r²SCAN-D4": 117.5, "LC-ωPBE-D3(BJ)": 144.6, "ωB97M-V in C-PCM": 132.6}, "range_over_the_methods_kJ_per_mol": 27.1, "that_range_as_percent_of_ωB97M-V's_barrier": 20, "by_ωB97M-V_it_runs": "from the separate reactants to saddle 3", "its_parts_by_ωB97M-V_kJ_per_mol": {"energy_in_a_vacuum": 70.0, "the_continuum": 16.1, "zero_point_energy": -4.4, "thermal_enthalpy": -1.3, "minus_T_times_entropy": 54.5}, "the_same_rise_by_the_structures'_B3LYP-D4_kJ_per_mol": 143.4}, "rates": [{"celsius": 25, "barrier_by_ωB97M-V_kJ_per_mol": 135.0, "log10_of_the_rate_per_second_with_1_mol_per_L_of_etchant": {"ωB97M-V": -10.9, "PBE0-D3(BJ)": -9.5, "r²SCAN-D4": -7.8, "LC-ωPBE-D3(BJ)": -12.5, "ωB97M-V in C-PCM": -10.4}, "log10_of_the_dilute_rate_constant_from_the_separate_reactants_by_ωB97M-V_L_per_mol_s": -10.9}, {"celsius": 80, "barrier_by_ωB97M-V_kJ_per_mol": 145.5, "log10_of_the_rate_per_second_with_1_mol_per_L_of_etchant": {"ωB97M-V": -8.7, "PBE0-D3(BJ)": -7.5, "r²SCAN-D4": -6.1, "LC-ωPBE-D3(BJ)": -10.1, "ωB97M-V in C-PCM": -8.3}}], "another_path": {"mechanism": "associative: the centre takes a new group, and the bond breaks afterwards", "points": ["the reactants' complex", "saddle 1", "intermediate 1", "saddle 2", "intermediate 2", {"point": "saddle 4", "what": "Between the two ends of its descents, Ge2–O7 forms and H21 moves from O8 to O1.", "unstable_mode_per_cm": "46i", "that_mode_mostly_changes": ["Ge2–O7"], "free_energy_at_25_C_kJ_per_mol": {"ωB97M-V": 149.5, "PBE0-D3(BJ)": 142.8, "r²SCAN-D4": 127.1, "LC-ωPBE-D3(BJ)": 168.4, "ωB97M-V in C-PCM": 146.0}, "energy_without_thermal_terms_by_ωB97M-V_kJ_per_mol": 96.2, "centre": "Ge2", "centre's_charge": 1.83, "centre's_neighbours": [{"atoms": "Ge2–Sn5", "group": "SnH₃, which leaves", "length_ang": 5.181, "bond_order": 0, "charge": -0.01}, {"atoms": "Ge2–O1", "group": "OH", "length_ang": 1.79, "bond_order": 0.71, "charge": -0.81, "hydrogen_bonds_accepted": 1, "angle_from_the_leaving_atom": 60}, {"atoms": "Ge2–O3", "group": "OH", "length_ang": 1.761, "bond_order": 0.81, "charge": -0.86, "hydrogen_bonds_accepted": 0, "angle_from_the_leaving_atom": 116}, {"atoms": "Ge2–O4", "group": "OH", "length_ang": 1.76, "bond_order": 0.81, "charge": -0.86, "hydrogen_bonds_accepted": 0, "angle_from_the_leaving_atom": 52}, {"atoms": "Ge2–F6", "group": "F", "length_ang": 1.761, "bond_order": 0.62, "charge": -0.57, "hydrogen_bonds_accepted": 0, "angle_from_the_leaving_atom": 130}, {"atoms": "Ge2–O7", "group": "OH₂", "length_ang": 2.678, "bond_order": 0.11, "charge": -0.75, "hydrogen_bonds_accepted": 0, "angle_from_the_leaving_atom": 126}], "other_changing_bonds": [{"atoms": "O1–H21", "length_ang": 1.403, "bond_order": 0.26}, {"atoms": "O8–H21", "length_ang": 1.074, "bond_order": 0.57}]}, {"point": "intermediate 3", "what": "an intermediate with the bond broken and a new group on the centre", "molecules": "GeH₆O₄F⁺ + SnH₃⁻ + 2 H₂O", "free_energy_at_25_C_kJ_per_mol": {"ωB97M-V": 134.2, "PBE0-D3(BJ)": 128.5, "r²SCAN-D4": 110.0, "LC-ωPBE-D3(BJ)": 152.3, "ωB97M-V in C-PCM": 133.5}, "energy_without_thermal_terms_by_ωB97M-V_kJ_per_mol": 73.2, "centre": "Ge2", "centre's_charge": 1.81, "centre's_neighbours": [{"atoms": "Ge2–Sn5", "group": "SnH₃, which leaves", "length_ang": 5.25, "bond_order": 0, "charge": -0.04}, {"atoms": "Ge2–O1", "group": "OH₂", "length_ang": 2.052, "bond_order": 0.37, "charge": -0.67, "hydrogen_bonds_accepted": 0, "angle_from_the_leaving_atom": 44}, {"atoms": "Ge2–O3", "group": "OH", "length_ang": 1.774, "bond_order": 0.79, "charge": -0.86, "hydrogen_bonds_accepted": 0, "angle_from_the_leaving_atom": 127}, {"atoms": "Ge2–O4", "group": "OH", "length_ang": 1.775, "bond_order": 0.79, "charge": -0.86, "hydrogen_bonds_accepted": 0, "angle_from_the_leaving_atom": 74}, {"atoms": "Ge2–F6", "group": "F", "length_ang": 1.808, "bond_order": 0.55, "charge": -0.62, "hydrogen_bonds_accepted": 0, "angle_from_the_leaving_atom": 136}, {"atoms": "Ge2–O7", "group": "OH₂", "length_ang": 1.845, "bond_order": 0.58, "charge": -0.71, "hydrogen_bonds_accepted": 0, "angle_from_the_leaving_atom": 61}]}, {"point": "saddle 5", "what": "Between the two ends of its descents, H11 moves from O3 to Sn5.", "unstable_mode_per_cm": "1210i", "that_mode_mostly_changes": ["O3–H11", "Sn5–H11"], "free_energy_at_25_C_kJ_per_mol": {"ωB97M-V": 137.3, "PBE0-D3(BJ)": 137.5, "r²SCAN-D4": 118.4, "LC-ωPBE-D3(BJ)": 146.6, "ωB97M-V in C-PCM": 132.6}, "energy_without_thermal_terms_by_ωB97M-V_kJ_per_mol": 87.2, "centre": "Ge2", "centre's_charge": 1.8, "centre's_neighbours": [{"atoms": "Ge2–Sn5", "group": "SnH₃, which leaves", "length_ang": 4.426, "bond_order": 0, "charge": 0.06}, {"atoms": "Ge2–O1", "group": "OH", "length_ang": 1.775, "bond_order": 0.79, "charge": -0.86, "hydrogen_bonds_accepted": 0, "angle_from_the_leaving_atom": 83}, {"atoms": "Ge2–O3", "group": "OH₂", "length_ang": 1.844, "bond_order": 0.6, "charge": -0.73, "hydrogen_bonds_accepted": 0, "angle_from_the_leaving_atom": 40}, {"atoms": "Ge2–O4", "group": "OH", "length_ang": 1.781, "bond_order": 0.78, "charge": -0.86, "hydrogen_bonds_accepted": 0, "angle_from_the_leaving_atom": 135}, {"atoms": "Ge2–F6", "group": "F", "length_ang": 1.818, "bond_order": 0.54, "charge": -0.62, "hydrogen_bonds_accepted": 0, "angle_from_the_leaving_atom": 120}, {"atoms": "Ge2–O9", "group": "OH₂", "length_ang": 2.051, "bond_order": 0.38, "charge": -0.69, "hydrogen_bonds_accepted": 0, "angle_from_the_leaving_atom": 63}], "other_changing_bonds": [{"atoms": "O3–H11", "length_ang": 1.211, "bond_order": 0.4}, {"atoms": "Sn5–H11", "length_ang": 2.036, "bond_order": 0.52}]}, "the products' complex"], "barrier_at_25_C_kJ_per_mol": {"ωB97M-V": 149.5, "PBE0-D3(BJ)": 142.8, "r²SCAN-D4": 127.1, "LC-ωPBE-D3(BJ)": 168.4, "ωB97M-V in C-PCM": 146.0}}, "net_reaction": {"about": "That bond's reaction with the neutral reagent, between separate molecules in the continuum with no explicit water, each at 1 mol/L but for water, which is pure. Against eight measured equilibria, ωB97M-V's net reactions are 28 kJ/mol (109%) too favourable for the four in which HF replaces a borate's OH, and 6 (47%) off on average for the rest. Against the NBS tables (Wagman et al., J. Phys. Chem. Ref. Data 11, Suppl. 2, 1982), ωB97M-V in SMD hydrates a lone HF 14 kJ/mol (43%) too weakly, and a water 4 kJ/mol (16%) too strongly, which by itself makes the side with HF too high.", "smiles": "F + [OH][Ge]([OH])([OH])[SnH3] >> [OH][Ge]([OH])([OH])[F] + [SnH4]", "free_energy_at_25_C_kJ_per_mol": {"ωB97M-V": -19.3, "PBE0-D3(BJ)": -7.8, "r²SCAN-D4": -21.0, "LC-ωPBE-D3(BJ)": -19.7, "CCSD(T)": -11.5, "ωB97M-V in C-PCM": -28.1}, "energy_without_thermal_terms_by_ωB97M-V_kJ_per_mol": -8.1}, "other_saddles_or_held_points": {"about": "These are the structures' own B3LYP-D4 energies, with no thermal terms, above the reactants' complex. None is on the paths above.", "list": [{"between": ["an adduct", "an adduct"], "is_a_saddle": true, "energy_kJ_per_mol": 71.6, "changing_bonds_ang": ["Ge–O 2.18", "F–H 1.22", "O–H 1.14"]}, {"between": ["intermediate 2", "an intermediate with the bond broken and a new group on the centre"], "is_a_saddle": true, "energy_kJ_per_mol": 132.3, "changing_bonds_ang": ["Ge–O 2.40"]}, {"between": ["the products' complex", "an intermediate with the bond broken and a new group on the centre"], "is_a_saddle": true, "energy_kJ_per_mol": 136.7, "changing_bonds_ang": ["Sn–H 1.98", "O–H 1.26"]}]}, "starts_in_the_search": 8495, "doubts": ["Some of these results are doubtful; see the notes after them."], "series": ["M(OH)₃–M′H₃, in which what changes is the elements M and M′", "Ge(OH)₃–SnH₃ with each etchant"], "structures_ang": {"the separate cluster": ["O -2.094 -0.642 -0.150", "Ge -0.361 -0.566 0.392", "O 0.138 -2.298 0.310", "O -0.402 -0.466 2.198", "Sn 1.116 1.217 -0.856", "H -2.398 0.211 -0.502", "H 0.283 -2.593 -0.602", "H -0.485 0.450 2.508", "H 2.706 1.077 -0.251", "H 0.452 2.754 -0.523", "H 1.045 0.856 -2.523"], "the reactants' complex": ["O -0.585 0.235 1.735", "Ge -1.249 0.972 0.202", "O -1.456 -0.396 -0.962", "O -3.002 1.271 0.520", "Sn 0.320 2.952 -0.520", "F 0.880 -0.741 -2.365", "O 2.108 -0.232 1.439", "O -0.831 -2.825 0.236", "O 1.659 -2.028 -0.519", "H -1.052 -0.579 1.991", "H -0.682 -0.460 -1.566", "H -3.140 2.025 1.115", "H 1.925 2.423 -0.279", "H -0.003 3.273 -2.164", "H -0.059 4.288 0.471", "H -1.210 -2.014 -0.180", "H 1.154 -0.043 1.617", "H 2.446 0.589 1.047", "H -1.208 -3.568 -0.260", "H 1.266 -1.311 -1.556", "H 1.904 -1.381 0.200", "H 0.816 -2.448 -0.202"], "saddle 1": ["O 2.473 1.071 0.586", "Ge 1.288 -0.215 0.065", "O 0.486 0.710 -1.288", "O 0.276 -0.071 1.590", "Sn 2.282 -2.568 -0.476", "F -0.682 -1.612 -0.626", "O -0.868 2.941 -0.597", "O -2.840 -0.427 -0.183", "O -1.834 1.397 1.217", "H 3.179 1.186 -0.068", "H -0.203 0.109 -1.629", "H -0.189 -0.911 1.738", "H 1.558 -3.692 0.585", "H 3.979 -2.527 -0.230", "H 1.928 -2.922 -2.107", "H -1.990 -0.969 -0.366", "H -0.279 2.207 -0.921", "H -0.272 3.627 -0.259", "H -2.348 0.669 0.652", "H -3.441 -1.013 0.302", "H -0.981 0.903 1.469", "H -1.521 2.106 0.546"], "intermediate 1": ["O 0.596 0.454 1.119", "Ge -0.440 1.029 -0.376", "O -1.829 -0.080 0.106", "O 0.788 0.155 -1.451", "Sn -0.457 3.618 0.027", "F -1.428 1.343 -2.054", "O 2.265 -1.567 1.385", "O -1.264 -2.714 -0.084", "O 1.156 -2.276 -0.803", "H 0.327 0.925 1.921", "H -2.553 0.052 -0.527", "H 0.503 0.257 -2.374", "H -2.067 4.198 -0.075", "H 0.189 3.993 1.571", "H 0.491 4.373 -1.184", "H -1.521 -1.760 0.047", "H 1.649 -0.774 1.396", "H 2.023 -2.102 2.157", "H -1.337 -3.127 0.790", "H 1.033 -1.305 -1.148", "H 1.669 -2.137 0.078", "H 0.206 -2.553 -0.520"], "saddle 2": ["O 0.287 0.960 -1.553", "Ge -1.443 1.186 -1.207", "O -2.053 -0.140 -0.207", "O -1.940 2.844 -0.872", "Sn -0.006 1.453 2.233", "F -2.265 0.888 -2.733", "O 2.557 -1.330 1.011", "O -0.927 -2.601 -0.841", "O 1.306 -1.430 -1.209", "H 0.680 1.644 -2.121", "H -1.722 0.020 0.708", "H -1.637 3.133 0.007", "H 1.359 0.343 2.632", "H 1.078 2.873 2.164", "H -0.396 1.707 3.960", "H -1.467 -1.800 -0.641", "H 2.574 -2.183 1.475", "H 2.088 -0.714 1.623", "H -1.309 -2.979 -1.649", "H 1.000 -0.490 -1.392", "H 1.804 -1.412 -0.303", "H 0.435 -1.974 -1.083"], "intermediate 2": ["O 0.172 -1.634 1.705", "Ge 1.518 -0.526 2.031", "O 2.808 -0.479 0.846", "O 0.696 0.990 2.413", "Sn 1.307 0.841 -2.050", "F 2.325 -1.101 3.482", "O -1.846 -1.454 -2.011", "O -1.963 -0.702 0.428", "O -1.297 1.730 0.593", "H 0.461 -2.508 1.390", "H 2.475 -0.120 -0.025", "H 1.313 1.714 2.618", "H 0.030 2.075 -1.717", "H 0.163 -0.134 -3.054", "H 1.883 1.739 -3.488", "H -1.189 -1.131 0.899", "H -1.115 -0.950 -2.440", "H -2.644 -1.219 -2.512", "H -1.753 0.321 0.458", "H -1.932 -1.001 -0.559", "H -0.571 1.610 1.246", "H -0.838 1.938 -0.250"], "saddle 3": ["O -1.173 -1.212 -0.555", "Ge -0.762 -1.597 1.118", "O 0.961 -1.812 1.428", "O -1.646 -0.575 2.234", "Sn 2.093 1.143 -0.788", "F -1.381 -3.202 1.488", "O 0.673 -2.079 -2.271", "O -1.118 1.474 -0.919", "O -1.638 2.104 1.649", "H -0.495 -1.555 -1.211", "H 1.498 -1.033 1.165", "H -1.613 0.392 2.018", "H 2.701 -0.067 -1.924", "H 3.426 2.276 -0.859", "H 2.559 0.290 0.693", "H -1.266 0.490 -0.868", "H -2.463 2.562 1.880", "H 0.371 -2.066 -3.194", "H 0.150 1.494 -0.910", "H 1.412 -1.442 -2.243", "H -1.358 1.804 -0.009", "H -0.931 2.614 2.079"], "the products' complex": ["O -2.285 0.647 1.606", "Ge -2.096 -0.100 0.029", "O -1.419 -1.718 -0.018", "O -1.292 1.055 -1.058", "Sn 1.505 -1.304 -2.498", "F -3.740 -0.297 -0.562", "O 0.863 2.326 0.230", "O 0.825 -1.639 1.445", "O 0.281 0.878 2.442", "H -1.397 0.771 2.038", "H -0.565 -1.752 0.506", "H -0.926 0.620 -1.851", "H 1.077 -2.910 -2.099", "H 2.687 -1.307 -3.737", "H 0.115 -0.473 -3.068", "H 0.683 3.277 0.291", "H 0.587 1.245 3.285", "H 2.120 -0.500 -1.120", "H 0.113 1.957 -0.287", "H 1.560 -1.519 0.822", "H 0.589 1.500 1.731", "H 0.714 -0.757 1.873"], "saddle 4": ["O 0.080 -0.107 1.362", "Ge 1.430 0.421 0.313", "O 1.570 2.102 0.821", "O 1.094 0.014 -1.366", "Sn -3.082 -0.952 -1.832", "F 2.768 -0.574 0.879", "O 3.542 1.431 -0.989", "O -2.054 1.149 1.301", "O -0.765 -2.565 1.054", "H -0.184 -1.076 1.243", "H 2.290 2.526 0.322", "H 0.146 -0.256 -1.493", "H -3.284 0.424 -0.638", "H -2.868 -2.111 -0.452", "H -1.294 -0.656 -1.858", "H -1.873 2.099 1.169", "H -0.150 -3.125 0.554", "H 3.467 1.217 -1.933", "H 4.373 1.018 -0.706", "H -2.559 0.823 0.469", "H -1.115 0.629 1.331", "H -1.532 -2.430 0.448"], "intermediate 3": ["O 0.002 0.297 1.769", "Ge -1.018 1.609 0.566", "O -0.464 2.821 1.737", "O -2.504 0.645 0.684", "Sn 0.496 -3.411 0.300", "F -1.799 2.785 -0.564", "O 0.177 1.102 -0.745", "O -0.749 -0.535 -2.394", "O 2.415 0.117 -0.159", "H -0.230 0.347 2.714", "H -0.776 3.704 1.479", "H -2.387 -0.160 1.214", "H 2.001 -2.405 0.179", "H -0.080 -2.761 -1.296", "H -0.355 -2.049 1.162", "H -0.301 -0.507 -3.255", "H 2.255 -0.853 -0.030", "H -0.221 0.452 -1.475", "H 1.109 0.710 -0.468", "H -0.501 -1.409 -1.997", "H -0.079 -0.674 1.504", "H 3.010 0.175 -0.924"], "saddle 5": ["O 0.069 -0.264 3.070", "Ge 0.386 -1.044 1.507", "O -0.945 -0.804 0.255", "O 1.911 -1.789 0.965", "Sn -2.264 2.150 -0.033", "F -0.338 -2.607 2.088", "O 1.892 0.492 -1.648", "O -0.104 -1.360 -2.192", "O 1.271 0.684 0.847", "H 0.438 0.631 3.130", "H -1.434 0.300 0.164", "H 1.883 -2.748 1.120", "H -1.278 3.559 0.359", "H -2.828 2.691 -1.613", "H -3.691 2.594 0.899", "H 0.150 -2.286 -2.340", "H -0.660 -1.051 -0.681", "H 2.776 0.120 -1.797", "H 1.260 -0.197 -1.961", "H -0.735 -1.148 -2.899", "H 0.677 1.455 0.894", "H 1.564 0.622 -0.131"]}, "notes_on_the_results": {"doubts": ["For saddle 2: the surface is so flat that the vibrations don't confirm it as a saddle."]}, "run_times": ["search by a learned potential (OrbMol-v2) plus a model of solvation, 3 runs (11 to 22 atoms): 81 to 1,673 s each on 16 vCPUs (AMD EPYC, Intel Xeon).", "convergence of saddles, with the descents to their ends, by B3LYP-D4 in C-PCM water, in PySCF, 10 runs (22 atoms): 232 to 897 s each on 8 vCPUs (AMD EPYC, Intel Xeon).", "relaxation of the lowest candidates by B3LYP-D4 in C-PCM water, in PySCF, 8 runs (22 atoms): 29 to 464 s each on 8 vCPUs (AMD EPYC, Intel Xeon).", "vibrations by B3LYP-D4 in C-PCM water, in PySCF, 10 runs (22 atoms): 425 to 667 s each on 16 vCPUs (AMD EPYC, Intel Xeon).", "def2-TZVPD single points in PySCF, in four functionals in SMD water, and in ωB97M-V also in C-PCM and a vacuum, 19 runs (2 to 22 atoms): 11 to 921 s each on 4 vCPUs (AMD EPYC, Intel Xeon).", "relaxation of the lowest candidates by B3LYP-D4 in C-PCM water, in PySCF, 5 runs (2 to 11 atoms): 12 to 164 s each on 4 vCPUs (AMD EPYC).", "vibrations by B3LYP-D4 in C-PCM water, in PySCF, 5 runs (2 to 11 atoms): 7 to 258 s each on 4 vCPUs (AMD EPYC).", "search by a learned potential (OrbMol-v2) plus a model of solvation, 3 runs (2 to 8 atoms): 11 to 182 s each on 4 vCPUs (AMD EPYC)."]}